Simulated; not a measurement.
{"formula": "SrEu2Ti2O7", "space_group": "I4/mmm", "property": "band gap", "method": {"name": "HSE06, without phonons or spin–orbit coupling", "program": "our DFT code", "known_error": "In our tests on three rock-salt chalcogenides of divalent europium, HSE06's gap was 1 to 1.5 eV narrower than the measured one, and we have no test on its other compounds."}, "notes": ["Whether the gap is direct is judged in the zone of the magnetic cell, which is twice as large as the crystal's primitive cell and folds its bands.", "With divalent europium this gap depends on the code: VASP's is usually about 0.3 eV narrower than our DFT code's.", "HSE06 with spin–orbit coupling isn't set up here for magnets.", "The remaining notes are on the crystal's structure and ground state.", "r²SCAN can make the volume of a compound of divalent Eu 5% too small.", "r²SCAN puts europium's filled 4f states too high, so the real gap may be much wider than r²SCAN's.", "r²SCAN can choose the wrong magnetic order, or give one to a crystal that really has none."], "structure": {"cell": {"a": 3.902, "c": 20.053}, "sites": [["Sr", "2a", 0, 0, 0], ["Eu", "4e", 0, 0, 0.1836], ["Ti", "4e", 0, 0, 0.4012], ["O", "2b", 0, 0, 0.5], ["O", "4e", 0, 0, 0.3023], ["O", "8g", 0, 0.5, 0.0988]], "relaxed_in": "r²SCAN", "starting_structure": "a calculated one from the Open Quantum Materials Database"}, "values": {"band_gap_eV": 0.59, "gap_type": "indirect", "least_direct_gap_eV": 0.73, "band_gap_with_spin_orbit_eV": null}, "ground_state": {"method": "r²SCAN", "program": "our DFT code", "energy_above_hull_meV_per_atom": 0, "band_gap_eV": 0.11, "magnetic_order": "antiferromagnetic"}, "run_times": {"this_property": ["Our DFT code, HSE06 single point with band energies, 3 runs (24 atoms, 20 k-points, bands at 4 k-points, spin-polarised): 23 to 74 s each on 16 vCPUs, summing to 2.5 min.", "Our DFT code, PBEsol+U single point, 2 runs (24 atoms, 15 k-points, spin-polarised): 10 to 11 s each on 4 vCPUs (Intel Xeon).", "Our DFT code, PBEsol+U search for the lowest filling of the orbitals (24 atoms, 15 k-points, spin-polarised, light settings): 18 s on 4 vCPUs (Intel Xeon).", "Together these used 43 vCPU-minutes."]}}